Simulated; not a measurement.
{"series": "Sc through openings in monolayer 1T-ZrS₂", "what_changes": "the opening", "about": "These values are gathered from the members' own records, and the series may have further members that aren't given here. A pair of members is compared in the methods that have both. The methods disagree on it if two put it in opposite orders, each by more than any stated margin, and it's otherwise too close to tell if one is within that margin. Signs are counted likewise. A percentage is null where the mean size is within the margin. Agreement between methods doesn't show that they're right.", "quantities": [{"quantity": "the barrier for one neutral atom to pass through, from where it lands on the upper face (0 where it falls into the opening; a low one can hide a deep trap, as it leaves out the energy to get away), in eV", "methods_and_checks": ["Plane-wave PAW DFT in our DFT code, on a neutral, free-standing sheet. r²SCAN+rVV10 (in TaS₂ and NbS₂, rev-vdW-DF2) relaxed the minima and paths, which the learned potential PET-MAD-S 1.6 proposed, and the other functionals are single points at its structures. The barriers are unchecked, as we found no measured one for a metal's passage through a known opening. Against related measurements, mostly on supported sheets or bulk crystals, r²SCAN+rVV10 missed two of our marks. Taking a top under the free atom's energy plus 0.3 eV as passable, it gave 4 of 5 reported outcomes (3 of them inferred with DFT's help), but not the only one that was blocked, Au at bilayer silica. For K on graphene it gave a binding 46% (0.46 eV) stronger, and a height just over 7% lower, than those on graphite, against marks of 25% and 7%. It met our marks on 6 bond lengths in graphene's holes (1.2% off on average; 4 are EXAFS fits of N-doped carbon powders) and on adatoms' sites and magnetism (5 of 6 right, but not Co's site). The search can miss a lower path or minimum. A second one, with other random starts and twice the effort, moved 5 of 58 random cases' barriers by over 0.1 eV: one down by 0.4 eV (53%), and four up by 8 to 14%. Another learned potential led DFT to a barrier over 0.1 eV lower in 2 of 27 (by 4 to 5%), and to such a deeper minimum in 1 of 28 (by 7% of its binding). Cells about twice as large moved 10 barriers by 0.05 eV on average (1.5% of their mean, but 45% of the smallest), and their binding energies by up to 7%, though the cases that depend most on the k-mesh weren't among them. In 4 cases VASP, on the same structures, differed by up to 0.02 eV in the barrier (at most 8%) and up to 0.13 eV in the binding energy (29% of that one)."], "members": [{"member": "no defect", "note": "In r²SCAN+rVV10 the cell's moment is 3 μB at the upper landing and 1 at the top, so the barrier assumes that the spin changes freely on the way. The finer k-mesh moved r²SCAN+rVV10's binding energy from 5.36 to 4.83 eV, so it probably depends on the cell's size too. On that mesh the guest leaves a band partly filled, which at this coverage costs an energy that a lone atom wouldn't pay.", "r²SCAN+rVV10": 2.94, "HSE06+rVV10": 2.79, "rev-vdW-DF2": 2.61, "RPBE": 2.53}, {"member": "one S vacancy in the upper face", "note": "A trap lies on the path, out of which the atom has to climb about 2.0 eV in r²SCAN+rVV10, more than the barrier from above. The finer k-mesh moved r²SCAN+rVV10's barrier from 1.24 to 1.51 eV, so it probably depends on the cell's size too. On that mesh the guest leaves a band partly filled, which at this coverage costs an energy that a lone atom wouldn't pay.", "r²SCAN+rVV10": 1.51, "HSE06+rVV10": 1.34, "rev-vdW-DF2": 1.17, "RPBE": 1.2}]}, {"quantity": "the atom's binding energy in the deepest minimum that was found at the opening with the sheet's atoms in their places, from the free atom (positive where it binds), in eV", "methods_and_checks": ["Plane-wave PAW DFT in our DFT code, on a neutral, free-standing sheet. r²SCAN+rVV10 (in TaS₂ and NbS₂, rev-vdW-DF2) relaxed the minima and paths, which the learned potential PET-MAD-S 1.6 proposed, and the other functionals are single points at its structures. The barriers are unchecked, as we found no measured one for a metal's passage through a known opening. Against related measurements, mostly on supported sheets or bulk crystals, r²SCAN+rVV10 missed two of our marks. Taking a top under the free atom's energy plus 0.3 eV as passable, it gave 4 of 5 reported outcomes (3 of them inferred with DFT's help), but not the only one that was blocked, Au at bilayer silica. For K on graphene it gave a binding 46% (0.46 eV) stronger, and a height just over 7% lower, than those on graphite, against marks of 25% and 7%. It met our marks on 6 bond lengths in graphene's holes (1.2% off on average; 4 are EXAFS fits of N-doped carbon powders) and on adatoms' sites and magnetism (5 of 6 right, but not Co's site). The search can miss a lower path or minimum. A second one, with other random starts and twice the effort, moved 5 of 58 random cases' barriers by over 0.1 eV: one down by 0.4 eV (53%), and four up by 8 to 14%. Another learned potential led DFT to a barrier over 0.1 eV lower in 2 of 27 (by 4 to 5%), and to such a deeper minimum in 1 of 28 (by 7% of its binding). Cells about twice as large moved 10 barriers by 0.05 eV on average (1.5% of their mean, but 45% of the smallest), and their binding energies by up to 7%, though the cases that depend most on the k-mesh weren't among them. In 4 cases VASP, on the same structures, differed by up to 0.02 eV in the barrier (at most 8%) and up to 0.13 eV in the binding energy (29% of that one)."], "members": [{"member": "no defect", "note": "The finer k-mesh moved r²SCAN+rVV10's binding energy from 5.36 to 4.83 eV, so it probably depends on the cell's size too. On that mesh the guest leaves a band partly filled, which at this coverage costs an energy that a lone atom wouldn't pay.", "r²SCAN+rVV10": 4.83, "HSE06+rVV10": 4.34, "rev-vdW-DF2": 4.92, "RPBE": 4.41}, {"member": "one S vacancy in the upper face", "note": "The finer k-mesh moved r²SCAN+rVV10's barrier from 1.24 to 1.51 eV, so it probably depends on the cell's size too. On that mesh the guest leaves a band partly filled, which at this coverage costs an energy that a lone atom wouldn't pay.", "r²SCAN+rVV10": 4.94, "HSE06+rVV10": 4.65, "rev-vdW-DF2": 4.98, "RPBE": 4.45}]}]}